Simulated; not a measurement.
{"formula": "LiNbO3", "space_group": "R-3", "property": "point defect", "of": {"defect": "Cl on O's site"}, "method": {"name": "HSE06 supercell at one k-point, with the atoms held where r²SCAN left them after a search in PBEsol, and corrected for its size", "program": "VASP 6.6.1, with our DFT code for the band gap and the permittivities, and pydefect 0.10.1 for the correction", "known_error": "Twenty donors' levels were 0.13 eV from measured ones on average, but the eight deeper than 0.1 eV were 0.3 off and the worst 1.2."}, "notes": ["Charges from +1 to −1 were calculated, in a supercell of 80 atoms whose images lie 10.4 Å apart. There, at one mean-value k-point, away from Γ, VASP relaxed eleven defect structures with PBEsol, and then, with r²SCAN, the best at each charge that the defect held. A relaxation stops, often at its first step in the second functional, once it is predicted to gain under 4 meV more in the first or 8 meV in the second, and that gain is counted. One that runs out of steps may have up to 50 meV left. The size correction (after Kumagai and Oba) uses a static permittivity of 11 to 27 by axis.", "Only the nearest neighbours are listed, so longer bonds may be left out.", "The remaining notes are on the crystal's structure and ground state.", "A real form can lie above another if it is made at high pressure or temperature. DFT can also misrank two forms, as r²SCAN puts rutile above anatase, and hcp Co above bcc.", "In a wide-gap oxide of Ti, V, Nb, Ta, Mo or W, the gap in r²SCAN is typically 0 to 15% below the measured edge of absorption, by our tests."], "caution": "Some of these results are doubtful; see the notes after them.", "structure": {"cell": {"a": 5.209, "c": 14.218}, "sites": [["Li", "6c", 0, 0, 0.1432], ["Nb", "6c", 0, 0, 0.3562], ["O", "18f", 0.0289, 0.3173, 0.2556]], "relaxed_in": "r²SCAN", "starting_structure": "a measured one from the Crystallography Open Database"}, "values": {"host_band_gap_eV": 5.5, "stable_charges": [1, 0, -1], "transition_levels": [{"charges": "+1/0", "above_valence_band_eV": 4.19, "below_conduction_band_eV": 1.31}, {"charges": "0/-1", "above_valence_band_eV": 4.28, "below_conduction_band_eV": 1.22}]}, "ground_state": {"method": "r²SCAN", "program": "our DFT code", "energy_above_hull_meV_per_atom": 31, "magnetic_order": "none"}, "notes_on_the_results": {"notes": ["VASP then ran HSE06 on four of the defect's structures and on the perfect cell, with the atoms held. Those are the states that were stable in r²SCAN or might become so, and the hybrid hasn't tested any other charge. The valence-band top is the perfect cell's highest level, moved by r²SCAN's step from its k-point to the true top, and the gap of 5.5 eV is HSE06's by our DFT code.", "As the Fermi level rises through the gap, the defect's charge goes from +1 to 0, then −1. (+1/0) lies 4.19 eV above the valence-band top and 1.31 eV below the conduction-band bottom. (0/−1) lies 4.28 eV above the valence-band top and 1.22 eV below the conduction-band bottom.", "Counting from the valence-band top, the study from r²SCAN's energies, in the same gap, has (+1/0) at 3.99 eV; (0/−1) unsettled at 4.51 eV. That study's energy at a charge of 0 isn't plain r²SCAN's, whose self-interaction tends to spread a carrier. The trapped electron's energy is taken from its orbital, as calculated in the same structure without that carrier.", "At a charge of +1, it has 2 Li at 2.28 to 2.42 Å and 2 Nb at 2.44 to 2.58 Å, where O had 2 Nb at 1.88 to 2.13 Å and 2 Li at 2.14 to 2.25 Å, and lies 0.4 Å off the site. At a charge of 0, with one unpaired electron and 82% of the atoms' spin on two Nb, it has 2 Li at 2.28 to 2.39 Å and 2 Nb at 2.46 to 2.57 Å, where O had 2 Nb at 1.88 to 2.13 Å and 2 Li at 2.14 to 2.25 Å, and lies 0.4 Å off the site. At a charge of −1, it has 2 Li at 2.30 to 2.37 Å and 2 Nb at 2.50 to 2.56 Å, where O had 2 Nb at 1.88 to 2.13 Å and 2 Li at 2.14 to 2.25 Å, and lies 0.4 Å off the site.", "With self-interaction taken out, the study in r²SCAN traps an electron 1.51 eV from the conduction-band bottom, at a charge of 0. Methods can differ by half an eV or more on such a carrier, even on one structure.", "The charge 0 is stable by only 0.04 eV, which is within this method's error, so it may not be stable at all. In the study in r²SCAN, the last electron at a charge of −1 is bound hardly more deeply, if at all, than one that traps itself in the perfect crystal, which gains 0.84 eV with its self-interaction avoided. So it may belong or pass to the host, and that charge may not be stable. In such a compound of Nb, HSE06's gap may be too wide as well as too narrow, and the levels' depths err with it.", "The remaining notes are on the crystal's structure and ground state.", "The crystal lies 31 meV per atom above another structure of this formula, a measured one (COD 2101175) in space group R3c."]}, "run_times": {"this_property": ["Our DFT code, r²SCAN single point (10 atoms, 98 k-points): 4 s on 4 vCPUs (AMD EPYC).", "Our DFT code, HSE06 single point with band energies (10 atoms, 4×4×4 k-mesh, bands at 3 k-points): 20 s on 16 vCPUs (AMD EPYC).", "Our DFT code, r²SCAN single point with band energies (10 atoms, 196 k-points, bands at 4 k-points): 6 s on 4 vCPUs (AMD EPYC).", "Our DFT code, r²SCAN DFPT Γ-point phonons, permittivity and Born charges with their ground state (10 atoms, 98 k-points, further k-points of its own for the field's response): 13 s on 16 vCPUs (AMD EPYC).", "pydefect, finite-size charge corrections, 15 runs: 2 to 3 s each on 4 vCPUs, summing to 40 s.", "Its runs, timed or not, include those on the perfect crystal, and the semilocal search for the defect's structures."]}}